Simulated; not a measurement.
{"formula": "C16H16ClNO3S", "space_group": "P2_1", "property": "relaxed structure and formation energy", "method": {"name": "r²SCAN+rVV10", "program": "dft", "known_error": "On molecular and organic crystals with hydrogen in our tests, none with a Hubbard U, it put 14 formation energies 0.1 eV per atom below their measured enthalpies, and made volumes 5% too small, on average. Its competing phases and elements may have used any of our builds. Put on one zero, their energies agreed within 0.13 meV per atom in nine of ten, but about one magnetic run in fifty ended in another state."}, "notes": ["The hull is built from a list of measured and predicted phases of these elements, in the same method. Most of those were relaxed by a learned potential and then loosely by DFT, which in a few left the potential's cell as it was.", "The formation energy leaves out zero-point energy, which matters with so much hydrogen.", "The cohesive energy is relative to free atoms, and not to free molecules.", "An organic compound can lie far above the hull and still keep, since its bonds change only over high barriers.", "The groups are judged by their atoms' distances, and leave out bonds to metals.", "A label such as C1 counts that element's sites, in the structure's order.", "The formation energy is relative to graphite, H₂ molecules, O₂ molecules, N₂ molecules, orthorhombic S₈ and Cl₂ molecules.", "Our list of phases has no other structure of this formula, so none was compared.", "In a crystal of molecules, the gap in r²SCAN+rVV10 was typically 35 to 45% narrower than by G₀W₀ in our tests."], "values": {"formation_energy_eV_per_atom": -0.177, "energy_above_hull_meV_per_atom": 238, "cohesive_energy_eV_per_atom": 4.87, "band_gap_eV": 3.21, "gap_is_direct": false, "least_direct_gap_eV": 3.25, "density_g_per_cm3": 1.48, "volume_Å3_per_atom": 9.95, "magnetic_order": "none", "covalent_groups_of_non_metals_per_formula_unit": {"C16H16ClNO3S": 1}, "dimensions_of_bonding": 0, "is_polar": true, "nearest_neighbours_Å": {"C–H": 1.08, "C–O": 1.21, "C–C": 1.34, "C–N": 1.46, "C–Cl": 1.74, "C–S": 1.8}, "neighbours": {"C1 and C5": "3 C at 1.34 to 1.51 Å", "C2, C4, C6, C8 and C11": "1 H at 1.08 Å and 2 C at 1.34 to 1.46 Å (C–C–C 115 to 121°)", "C3 and C7": "2 H at 1.09 to 1.11 Å (107 to 108° apart), 1 N at 1.47 Å and 1 C at 1.49 to 1.52 Å (N–C–C 109 to 112°)", "C9": "1 H at 1.10 Å, 1 N at 1.46 Å and 2 C at 1.51 and 1.53 Å", "C10": "2 C at 1.39 and 1.40 Å (122° apart) and 1 Cl at 1.74 Å", "C12": "1 H at 1.10 Å, 2 C at 1.49 and 1.53 Å (C–C–C 109°) and 1 S at 1.81 Å", "C13": "2 O at 1.21 and 1.33 Å (125° apart) and 1 C at 1.53 Å", "C14": "2 H at 1.09 Å (109° apart) and 2 C at 1.52 and 1.53 Å (C–C–C 109°)", "C15": "1 O at 1.21 Å, 1 C at 1.46 Å (O–C–C 128°) and 1 S at 1.80 Å", "C16": "3 H at 1.09 Å and 1 O at 1.44 Å", "H1, H2, H3, H4, H5, H6, H7, H8, H9, H10, H11, H12, H13, H14, H15 and H16": "1 C at 1.08 to 1.11 Å", "O1 and O2": "1 C at 1.21 Å", "O3": "2 C at 1.33 and 1.44 Å (116° apart)", "N": "3 C (1 at 1.46 and 2 at 1.47 Å)", "S": "2 C at 1.80 and 1.81 Å (93° apart)", "Cl": "1 C at 1.74 Å"}, "lowest_mixture_of_other_formulas": [{"formula": "C", "share_of_atoms": 0.382}, {"formula": "H2O", "space_group": "R-3", "share_of_atoms": 0.237, "formation_energy_eV_per_atom": -1.067, "structure_is_from": "the Materials Project"}, {"formula": "CH4", "space_group": "I-43m", "share_of_atoms": 0.197, "formation_energy_eV_per_atom": -0.258, "structure_is_from": "the Materials Project"}, {"formula": "NH4Cl", "space_group": "P-43m", "share_of_atoms": 0.158, "formation_energy_eV_per_atom": -0.706, "structure_is_from": "the Materials Project"}, {"formula": "S", "share_of_atoms": 0.026}], "energy_above_that_mixture_meV_per_atom": 238}, "structure": {"cell": {"a": 6.48, "b": 14.997, "c": 8.015, "beta": 103.96}, "sites": [["C", "2a", 0.0696, 0, 0.23], ["C", "2a", 0.0732, 0.6316, 0.0187], ["C", "2a", 0.0811, 0.852, 0.6116], ["C", "2a", 0.0948, 0.0769, 0.968], ["C", "2a", 0.0927, 0.3068, 0.3292], ["C", "2a", 0.1023, 0.5548, 0.7625], ["C", "2a", 0.1178, 0.3288, 0.6818], ["C", "2a", 0.1535, 0.3214, 0.1837], ["C", "2a", 0.1587, 0.9371, 0.3777], ["C", "2a", 0.1636, 0.0114, 0.0918], ["C", "2a", 0.1746, 0.6198, 0.8858], ["C", "2a", 0.2184, 0.2406, 0.4506], ["C", "2a", 0.3016, 0.9938, 0.5175], ["C", "2a", 0.3015, 0.2848, 0.6261], ["C", "2a", 0.3372, 0.2693, 0.1655], ["C", "2a", 0.3447, 0.5249, 0.34], ["H", "2a", 0.0042, 0.2772, 0.7026], ["H", "2a", 0.0798, 0.3684, 0.0842], ["H", "2a", 0.1265, 0.6837, 0.1132], ["H", "2a", 0.1168, 0.184, 0.4644], ["H", "2a", 0.1561, 0.9021, 0.7052], ["H", "2a", 0.1729, 0.0843, 0.8636], ["H", "2a", 0.1784, 0.5447, 0.6574], ["H", "2a", 0.1792, 0.3625, 0.8043], ["H", "2a", 0.2032, 0.802, 0.6016], ["H", "2a", 0.1888, 0.506, 0.356], ["H", "2a", 0.2601, 0.887, 0.337], ["H", "2a", 0.3085, 0.662, 0.8798], ["H", "2a", 0.3761, 0.2357, 0.7223], ["H", "2a", 0.372, 0.5961, 0.3615], ["H", "2a", 0.3637, 0.5075, 0.2126], ["H", "2a", 0.4185, 0.3355, 0.616], ["O", "2a", 0.2379, 0.0495, 0.6025], ["O", "2a", 0.4251, 0.2713, 0.0478], ["O", "2a", 0.5056, 0.9749, 0.5314], ["N", "2a", 0.0084, 0.3947, 0.5561], ["S", "2a", 0.4227, 0.1993, 0.3519], ["Cl", "2a", 0.3716, 0.9426, 0.0681]], "relaxed_in": "r²SCAN+rVV10", "before_relaxation": {"source": "a measured one from the Crystallography Open Database", "space_group": "P2_1", "cell": {"a": 6.656, "b": 15.213, "c": 8.079, "beta": 102.59}, "sites": [["C", "2a", 0.0681, 0, 0.2358], ["C", "2a", 0.0734, 0.6253, 0.0141], ["C", "2a", 0.0758, 0.8515, 0.6126], ["C", "2a", 0.0897, 0.0726, 0.9732], ["C", "2a", 0.0947, 0.3071, 0.3271], ["C", "2a", 0.1, 0.5532, 0.7571], ["C", "2a", 0.117, 0.3319, 0.6765], ["C", "2a", 0.1532, 0.3191, 0.1832], ["C", "2a", 0.1548, 0.9389, 0.3836], ["C", "2a", 0.1584, 0.0102, 0.0978], ["C", "2a", 0.1714, 0.6153, 0.8814], ["C", "2a", 0.2191, 0.2435, 0.4496], ["C", "2a", 0.2871, 0.9952, 0.521], ["C", "2a", 0.2956, 0.289, 0.6191], ["C", "2a", 0.334, 0.2687, 0.1638], ["C", "2a", 0.3706, 0.5262, 0.3363], ["H", "2a", 0.0204, 0.2869, 0.694], ["H", "2a", 0.0843, 0.3571, 0.0995], ["H", "2a", 0.1184, 0.6682, 0.0958], ["H", "2a", 0.1307, 0.1941, 0.4658], ["H", "2a", 0.1421, 0.8942, 0.696], ["H", "2a", 0.1534, 0.0786, 0.8822], ["H", "2a", 0.1656, 0.547, 0.6672], ["H", "2a", 0.1675, 0.3614, 0.7839], ["H", "2a", 0.1779, 0.8085, 0.5975], ["H", "2a", 0.232, 0.5099, 0.3391], ["H", "2a", 0.2409, 0.894, 0.3465], ["H", "2a", 0.2846, 0.6501, 0.8755], ["H", "2a", 0.3612, 0.2465, 0.703], ["H", "2a", 0.3896, 0.5879, 0.36], ["H", "2a", 0.3956, 0.514, 0.226], ["H", "2a", 0.3968, 0.3333, 0.6081], ["O", "2a", 0.2226, 0.0504, 0.6022], ["O", "2a", 0.4192, 0.2692, 0.0459], ["O", "2a", 0.4863, 0.9762, 0.5368], ["N", "2a", 0.0099, 0.3961, 0.5506], ["S", "2a", 0.4195, 0.2032, 0.3496], ["Cl", "2a", 0.3646, 0.9432, 0.0749]]}}, "measured": ["Measured at 203 K: a = 6.656 Å, b = 15.213 Å, c = 8.079 Å and β = 102.59° (Shaw et al., The Journal of organic chemistry, 2015; COD 4031168). The relaxed volume is 5.3% smaller. In the measured cell, the relaxed fractional coordinates put every atom but H within 0.19 Å of its measured place, and every H within 0.35 Å. A measured place of H is often rough, above all where it was found with X-rays, which hardly see H and put it too near the atom that it is bonded to."], "notes_on_the_results": {"notes": ["DFT reaches this structure both by itself and after a learned potential has taken the relaxation's first steps. No distortion of lower symmetry was looked for, except any that an order of spins or orbitals brings, so the crystal may be unstable against one.", "Its volume ends 5% smaller than in the measured structure from which it began. The calculation leaves out thermal and zero-point expansion.", "The strongest bonds, judged by their lengths, form separate C₁₆H₁₆O₃NSCl groups, and the shortest contact between those is H–H at 2.17 Å. Between atoms other than H it is C–O at 3.11 Å.", "No moments survive from a start with parallel spins.", "The band gap is indirect, from Γ to a point near k = (0.18, 0, 0.4). The least direct gap lies at a point near k = (0.06, 0, 0.33). Here k is in the reciprocal axes of the conventional cell."]}, "run_times": {"relaxation_and_ground_state": ["The learned potential PET-MAD, first guess at the structure, which DFT may not use (76 atoms): 39 s on 4 vCPUs (Intel Xeon).", "r²SCAN+rVV10 single point, 2 runs (76 atoms, 12 k-points, spin-polarised): 28 to 36 s each on 16 vCPUs (Intel Xeon).", "r²SCAN+rVV10 relaxation, 4 runs (76 atoms): from 36 s (12 k-points, 14 steps) to 67 s (60 k-points, 2 steps) on 16 vCPUs, summing to 3.5 min.", "r²SCAN+rVV10 single point with band energies, 2 runs (76 atoms, 12 k-points): 61 s (bands at 35 k-points) and 72 s (bands at 81 k-points) on 16 vCPUs (Intel Xeon).", "Together these used 1.8 vCPU-hours."]}}